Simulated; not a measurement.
{"material": "amorphous SiO₂/largely crystalline HfO₂ with an oxide layer of 50% La and 50% Zr", "family": "dipole layers between amorphous silica and largely crystalline hafnia", "design": {"dopant": "Zr", "codopant": "La", "share": 50}, "added_cations_1e14_per_cm2": {"La": 3.63, "Zr": 3.63}, "method": "Learned potentials made this structure. NEP89 quenched the two films, and PET-MAD relaxed them, and then, with every mass set to 25 u, melted the middle of the stack at 5000 K, held it at 3200 K for 4.5 ps, cooled it to 1400 K in 9 ps and then to 100 K, and relaxed it. r²SCAN at 500 eV (PAW, Γ point, dipole correction) then relaxed it for up to 12 steps, towards 0.12 eV/Å. Atoms tagged 0 stayed where the potentials put them, and those tagged 2 moved as one body. The undoped stacks' and crystalline oxides' values were calculated beforehand in the DFT code, with the same PAW files. A threshold shift is the vacuum step of a blank, which is the same stack with a layer of HfO₂, less this stack's.", "check_against_measurements": "This method missed its check: for six elements, differences between mean shifts were 0.32 V off, where 0.25 was allowed and predicting no change gives 0.44. That supports a large change's direction, and not its size. The other quantities are unchecked. No measured shift was compared for Zr.", "limits": "There is no silicon channel, gate metal or fixed charge, and the layer was put at the interface by hand. The potentials have no explicit long-range electrostatics. PET-MAD's energies favour large dipoles more than r²SCAN's do, so it probably exaggerates differences between layers. The slab's free faces can set its gap. The melt's height is fixed by an assumed volume for each oxide, which the added thickness mostly repeats.", "note": "This is one small glass. Its step scatters from glass to glass by 0.6 to 1.2 V, depending on the layer, so only the mean of many is a prediction. A state's shares are as the DFT code divides it among the atoms, and another division would give other shares.", "zero_of_the_shifts": "The blank only adds HfO₂ to HfO₂, which should shift nothing, yet its vacuum step lies 0.26 ± 0.05 V from that of the stack with no layer, for an unknown cause. So the zero of these shifts is unsure by about that much, and those from the blank were mostly more negative than the measured ones.", "threshold_shift_of_all_cells_V": {"mean": -0.437, "standard_error": 0.067, "cells": 128, "mean_from_the_stack_with_no_layer": -0.173}, "r2SCAN": {"vacuum_step_hafnia_less_silica_eV": -0.821, "slab_gap_eV": 4.54, "highest_filled_state_shares": {"O": 0.95, "Si": 0.0, "Hf": 0.05, "Zr": 0.0, "La": 0.0}, "lowest_empty_state_shares": {"O": 0.41, "Si": 0.0, "Hf": 0.57, "Zr": 0.01, "La": 0.01}, "threshold_shift_V": -1.033, "largest_force_left_eV_per_angstrom": 0.092, "dopants": {"La": {"effective_coordination_number": 6.22, "oxygen_bond_angstrom": 2.463, "share_of_its_oxygens_on_Si": 0.48, "share_of_its_oxygens_on_Hf": 0.52}, "Zr": {"effective_coordination_number": 4.83, "oxygen_bond_angstrom": 2.04, "share_of_its_oxygens_on_Si": 0.3, "share_of_its_oxygens_on_Hf": 0.6}}, "Si_O_Si_bridges": 42, "oxygens_on_one_Si": 12, "O_O_bonds": 0}, "structure_from_the_learned_potentials": {"cell_angstrom": [10.5, 10.5, 29.0], "elements": "O O O O O O O O O O Si O O Si O Si O Si Si Si O O Si O Si Si O O O O O O O O O Si Si Si Si O O O O Si Si Si Si O O O O O O Si O Si Si Si O Si Si O O O Si O O O O O O O Hf O O Hf O O O Hf Hf O Hf O Hf Hf Hf Hf O Hf O O Hf O O O Hf Hf Hf O O O O O O O O O O O O Hf Hf O Hf Hf O O O Hf O O Hf O O O O O Hf O O O O O O Hf O O Hf O O O O Hf O O O Zr Zr O O La O Zr La La O O Zr O O La O O O O", "tags": "0000001010011001100101110011100000010111111100110101001010111010101111111112112222111122112121221122222111122212112212111111212121221221221122221111111111111111111111", "positions_angstrom": [[5.554, 1.892, 6.106], [6.562, 4.452, 5.598], [10.26, 9.547, 7.544], [0.335, 1.472, 8.662], [4.855, 10.169, 7.471], [3.696, 0.195, 5.13], [7.148, 0.894, 14.637], [0.95, 10.071, 5.217], [2.914, 2.529, 14.246], [6.982, 8.707, 7.572], [5.445, 3.518, 6.4], [3.288, 7.391, 13.833], [4.991, 9.276, 12.896], [2.313, 3.588, 6.034], [0.058, 5.784, 7.809], [3.567, 7.146, 9.416], [1.6, 2.765, 11.627], [0.138, 5.9, 6.195], [1.889, 1.726, 8.266], [0.296, 8.613, 15.01], [4.656, 7.613, 8.376], [2.512, 6.129, 8.73], [4.076, 8.748, 14.243], [7.697, 3.911, 9.977], [2.177, 0.62, 5.59], [10.296, 10.442, 8.872], [7.668, 2.877, 12.501], [3.939, 1.45, 11.879], [9.599, 0.482, 12.214], [8.821, 9.131, 5.513], [3.919, 3.954, 5.942], [5.776, 3.847, 7.99], [0.394, 7.495, 5.845], [2.238, 0.575, 7.198], [6.264, 9.827, 5.33], [5.978, 9.043, 11.568], [7.304, 8.705, 5.958], [3.152, 2.426, 10.918], [0.935, 6.022, 9.138], [0.646, 7.41, 13.91], [8.947, 10.145, 9.785], [6.22, 5.922, 9.624], [6.382, 7.47, 11.758], [1.856, 4.395, 11.355], [7.601, 5.665, 6.04], [6.919, 4.729, 8.794], [8.788, 9.791, 11.417], [8.094, 3.977, 16.599], [7.612, 5.646, 7.663], [4.113, 6.575, 10.844], [9.173, 5.46, 5.594], [2.842, 8.526, 9.752], [2.057, 3.175, 7.581], [10.387, 9.056, 6.001], [0.894, 10.022, 9.997], [5.102, 0.3, 5.986], [5.658, 6.161, 11.102], [5.566, 8.991, 8.336], [0.82, 4.79, 10.182], [1.444, 8.598, 10.529], [7.565, 4.229, 11.626], [7.103, 7.134, 5.503], [6.035, 4.823, 11.931], [1.957, 2.213, 5.168], [1.972, 6.435, 13.859], [1.336, 4.87, 5.684], [5.638, 9.32, 9.972], [1.708, 8.839, 12.065], [3.391, 4.037, 10.805], [0.528, 7.368, 9.958], [2.897, 1.672, 9.516], [7.207, 10.074, 11.827], [8.181, 3.063, 18.564], [1.268, 4.626, 20.069], [8.361, 9.822, 19.564], [1.297, 7.241, 22.338], [1.341, 9.72, 19.915], [8.269, 1.773, 20.227], [8.297, 5.875, 23.814], [10.047, 4.576, 23.442], [4.799, 1.992, 22.341], [4.799, 5.872, 23.81], [4.769, 2.731, 18.296], [1.212, 1.772, 20.259], [3.145, 3.824, 15.641], [1.312, 8.368, 18.329], [6.545, 9.824, 23.44], [6.55, 4.579, 23.441], [6.426, 6.883, 17.792], [6.564, 0.257, 19.651], [6.546, 8.352, 22.048], [8.273, 7.047, 20.168], [1.296, 1.99, 22.342], [1.321, 7.087, 20.142], [1.296, 8.681, 23.863], [8.295, 0.623, 23.817], [4.716, 8.515, 17.738], [10.061, 0.448, 19.661], [10.045, 9.826, 23.441], [3.048, 3.101, 22.056], [10.047, 3.102, 22.054], [8.294, 8.681, 23.86], [4.8, 3.432, 23.867], [4.833, 6.624, 20.192], [10.485, 9.982, 17.836], [1.331, 8.441, 16.229], [3.093, 7.172, 18.204], [4.794, 0.622, 23.812], [10.047, 8.352, 22.051], [3.047, 8.353, 22.05], [6.629, 1.755, 18.245], [8.296, 7.24, 22.335], [2.974, 5.851, 19.719], [7.245, 6.47, 14.735], [4.796, 7.24, 22.336], [3.048, 4.576, 23.443], [9.965, 2.037, 18.304], [1.298, 5.871, 23.811], [4.783, 8.503, 15.698], [6.678, 5.898, 19.706], [3.311, 4.247, 18.476], [9.217, 8.314, 15.2], [10.04, 5.84, 19.67], [10.127, 7.232, 18.201], [8.298, 3.433, 23.867], [10.26, 4.544, 18.024], [10.044, 5.823, 21.855], [8.335, 4.581, 19.832], [8.297, 1.989, 22.342], [4.787, 1.723, 20.135], [1.296, 3.43, 23.87], [3.039, 0.574, 21.856], [0.45, 10.172, 14.558], [3.047, 5.825, 21.856], [10.043, 0.574, 21.857], [3.088, 0.255, 19.785], [4.796, 8.68, 23.864], [6.544, 0.574, 21.856], [10.095, 4.053, 15.966], [4.766, 9.595, 19.756], [1.294, 0.621, 23.815], [6.549, 5.824, 21.853], [6.55, 3.103, 22.053], [3.045, 9.827, 23.441], [4.929, 4.785, 15.632], [6.35, 9.654, 17.85], [1.461, 3.127, 16.602], [1.308, 3.161, 18.735], [6.612, 5.434, 16.253], [9.133, 8.358, 12.056], [8.578, 5.381, 12.102], [1.549, 0.467, 12.659], [1.834, 5.493, 12.52], [8.621, 1.565, 13.663], [5.024, 1.406, 14.011], [1.87, 0.612, 16.297], [2.85, 1.692, 18.38], [6.149, 4.295, 18.491], [8.85, 6.791, 13.532], [9.742, 5.391, 14.675], [4.402, 2.252, 16.4], [8.398, 8.669, 17.443], [3.258, 10.165, 14.442], [2.018, 5.412, 15.1], [3.039, 9.712, 17.836], [9.938, 2.415, 14.849]]}, "structure_after_r2SCAN": {"cell_angstrom": [10.5, 10.5, 29.0], "elements": "O O O O O O O O O O Si O O Si O Si O Si Si Si O O Si O Si Si O O O O O O O O O Si Si Si Si O O O O Si Si Si Si O O O O O O Si O Si Si Si O Si Si O O O Si O O O O O O O Hf O O Hf O O O Hf Hf O Hf O Hf Hf Hf Hf O Hf O O Hf O O O Hf Hf Hf O O O O O O O O O O O O Hf Hf O Hf Hf O O O Hf O O Hf O O O O O Hf O O O O O O Hf O O Hf O O O O Hf O O O Zr Zr O O La O Zr La La O O Zr O O La O O O O", "tags": "0000001010011001100101110011100000010111111100110101001010111010101111111112112222111122112121221122222111122212112212111111212121221221221122221111111111111111111111", "positions_angstrom": [[5.554, 1.892, 6.106], [6.562, 4.452, 5.598], [10.26, 9.547, 7.544], [0.335, 1.472, 8.662], [4.855, 10.169, 7.471], [3.696, 0.195, 5.13], [7.235, 0.839, 14.582], [0.95, 10.071, 5.217], [2.832, 2.409, 14.041], [6.982, 8.707, 7.572], [5.445, 3.518, 6.4], [3.286, 7.36, 13.738], [4.983, 9.278, 12.809], [2.313, 3.588, 6.034], [0.058, 5.784, 7.809], [3.554, 7.163, 9.395], [1.757, 2.782, 11.526], [0.138, 5.9, 6.195], [1.889, 1.726, 8.266], [0.269, 8.637, 14.723], [4.656, 7.613, 8.376], [2.519, 6.114, 8.728], [4.031, 8.744, 14.116], [7.629, 3.837, 9.955], [2.177, 0.62, 5.59], [10.296, 10.442, 8.872], [7.608, 2.879, 12.512], [4.196, 1.582, 11.756], [9.612, 0.562, 12.034], [8.821, 9.131, 5.513], [3.919, 3.954, 5.942], [5.776, 3.847, 7.99], [0.394, 7.495, 5.845], [2.238, 0.575, 7.198], [6.264, 9.827, 5.33], [6.004, 9.052, 11.53], [7.304, 8.705, 5.958], [3.313, 2.468, 10.804], [0.94, 6.01, 9.125], [0.626, 7.414, 13.655], [8.889, 10.197, 9.678], [6.242, 5.936, 9.619], [6.437, 7.482, 11.73], [1.942, 4.394, 11.209], [7.601, 5.665, 6.04], [6.919, 4.729, 8.794], [8.782, 9.852, 11.299], [8.098, 4.024, 16.281], [7.612, 5.646, 7.663], [4.131, 6.656, 10.835], [9.173, 5.46, 5.594], [2.792, 8.543, 9.632], [2.057, 3.175, 7.581], [10.387, 9.056, 6.001], [0.84, 9.999, 10.023], [5.102, 0.3, 5.986], [5.664, 6.187, 11.084], [5.566, 8.991, 8.336], [0.816, 4.736, 10.11], [1.452, 8.584, 10.51], [7.502, 4.2, 11.585], [7.103, 7.134, 5.503], [5.987, 4.831, 11.905], [1.957, 2.213, 5.168], [1.948, 6.445, 13.692], [1.336, 4.87, 5.684], [5.652, 9.33, 9.952], [1.845, 8.867, 12.006], [3.463, 4.081, 10.588], [0.544, 7.332, 9.983], [2.934, 1.62, 9.483], [7.217, 10.102, 11.792], [8.168, 3.097, 18.226], [1.242, 4.677, 19.776], [8.334, 9.873, 19.253], [1.264, 7.282, 22.012], [1.286, 9.761, 19.612], [8.246, 1.822, 19.9], [8.263, 5.917, 23.487], [10.014, 4.617, 23.116], [4.766, 2.033, 22.015], [4.766, 5.914, 23.484], [4.752, 2.778, 18.016], [1.184, 1.809, 19.941], [3.121, 3.801, 15.324], [1.268, 8.399, 18.023], [6.512, 9.866, 23.114], [6.516, 4.621, 23.114], [6.398, 6.917, 17.506], [6.54, 0.308, 19.343], [6.512, 8.393, 21.722], [8.236, 7.084, 19.84], [1.263, 2.031, 22.016], [1.28, 7.134, 19.823], [1.262, 8.722, 23.537], [8.262, 0.664, 23.491], [4.678, 8.531, 17.566], [10.028, 0.489, 19.34], [10.012, 9.868, 23.115], [3.015, 3.143, 21.73], [10.014, 3.143, 21.728], [8.261, 8.723, 23.534], [4.767, 3.474, 23.541], [4.802, 6.706, 19.846], [10.448, 10.022, 17.517], [1.311, 8.471, 15.93], [3.028, 7.194, 17.886], [4.76, 0.664, 23.486], [10.014, 8.393, 21.724], [3.014, 8.394, 21.724], [6.608, 1.802, 17.932], [8.263, 7.281, 22.009], [2.938, 5.899, 19.409], [7.202, 6.54, 14.537], [4.763, 7.282, 22.01], [3.015, 4.617, 23.117], [9.959, 2.077, 17.973], [1.264, 5.913, 23.485], [4.791, 8.528, 15.531], [6.655, 5.935, 19.392], [3.312, 4.286, 18.22], [9.199, 8.334, 14.936], [10.009, 5.884, 19.351], [10.084, 7.268, 17.882], [8.265, 3.474, 23.541], [10.258, 4.592, 17.726], [10.011, 5.865, 21.529], [8.311, 4.62, 19.487], [8.264, 2.031, 22.016], [4.766, 1.764, 19.827], [1.263, 3.471, 23.544], [3.006, 0.616, 21.53], [0.365, 10.207, 14.291], [3.014, 5.866, 21.53], [10.009, 0.615, 21.531], [3.038, 0.294, 19.47], [4.763, 8.722, 23.538], [6.511, 0.616, 21.53], [10.129, 4.136, 15.689], [4.724, 9.638, 19.488], [1.261, 0.663, 23.489], [6.515, 5.866, 21.527], [6.516, 3.144, 21.727], [3.012, 9.869, 23.115], [4.879, 4.812, 15.279], [6.302, 9.704, 17.588], [1.478, 3.17, 16.346], [1.3, 3.213, 18.448], [6.546, 5.437, 15.983], [9.171, 8.415, 11.877], [8.526, 5.379, 11.927], [1.61, 0.535, 12.494], [1.943, 5.505, 12.35], [8.67, 1.538, 13.566], [5.094, 1.315, 13.952], [1.734, 0.661, 16.051], [2.837, 1.741, 18.078], [6.128, 4.342, 18.147], [8.779, 6.831, 13.308], [9.695, 5.431, 14.386], [4.428, 2.309, 16.114], [8.326, 8.694, 17.134], [3.212, 10.158, 14.29], [1.898, 5.386, 14.911], [2.996, 9.743, 17.573], [10.021, 2.44, 14.652]]}, "run_times": ["melt and quench of 2 cells with the learned potential PET-MAD, 64 runs (166 atoms): 2,901 to 5,282 s each on 4 vCPUs (AMD EPYC, Intel Xeon).", "r²SCAN relaxation, 128 runs (166 atoms): 140 to 1,942 s each on 16 vCPUs (AMD EPYC, Intel Xeon).", "HSE06 single point, 4 runs (166 atoms): 425 to 568 s each on 16 vCPUs (AMD EPYC)."]}